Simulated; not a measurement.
{"material": "amorphous Si₀.₆Ga₀.₄O₁.₈ on monolayer MoS₂", "family": "amorphous insulators on monolayer channels", "design": {"channel": "MoS2", "host": "Si", "guest": "Ga", "share": 0.4, "nitrogen": 0}, "what": "one periodic stack of amorphous Si₀.₆Ga₀.₄O₁.₈ and monolayer MoS₂, with two interfaces", "formula": "Ga18Mo12H8O85S24Si27", "method": "A stack is periodic, with one perfect trigonal prismatic sheet of 12 formula units between the two faces of a film of the insulator. The film was melted and quenched alone by the learned potential PET-MAD, with every mass set to 25 u, and four hydrogens on each face, which extra anions balance (two H₂O in an oxide). Restraints kept it within 21 Å, the anions apart, and each hydrogen on an anion near its face. That potential, with D3's dispersion, laid the sheet on the film and set the stack's height. Then r²SCAN+rVV10 relaxed its atoms for up to about eight steps at Γ, and r²SCAN at one other k-point lined up the sheet and the film's middle by the potentials at their atoms. The insulator's edges are medians over 6 cells of the glass alone, which PET-MAD quenched and r²SCAN relaxed. They are from PBE0 with 1/ε∞ of exact exchange, in one snapshot of PET-MAD's zero-point and 300 K vibrations. The sheet is cut from the 2H crystal, as r²SCAN+rVV10 relaxes that. Its edges are the free sheet's in HSE06, each moved as spin–orbit coupling moves r²SCAN's. The code is our DFT code, but for the crystal, the spin–orbit shifts and the glass's ε∞, which are VASP's.", "check_against_measurements": {"summary": "This method failed its check, against 20 barriers for holes by photoemission on MoS₂ and WS₂ of one or more layers. A change of insulator was 1.31 eV off (root mean square), where 0.5 was allowed and predicting no change gives 1.28. The values were 1.0 eV off, and the worst, one each of TiO₂ and ZnO, 2.5 eV. Three changes of channel on silica were 0.95 eV off, against 0.57. Six conduction edges by internal photoemission were from 0.4 eV too low to 1.4 eV too high. These figures are from before hydrogen was tethered to the anions in the melt. The channel's gap, which the barrier for electrons subtracts, is unchecked, as are the density, the permittivity and the bonds.", "properties": {}}, "caveats": ["The barriers rest on the dipoles of the film's faces, which the potential and the assumed amount of hydrogen set, and the standard errors leave that out. The potential feels no long-range field, and nothing keeps a film unpolarised. So a stack's barriers are for the film's middle, between faces whose own can differ by 2 eV. An insulator that is grown on a sheet may meet it quite differently, and its screening of the sheet's gap isn't included.", "A stack has a gap if r²SCAN gives it over 0.3 eV at its one k-point. The others are averaged in, and the mean is unsound if they are the majority.", "By our own rule, a cell is partly crystallised if its cations' strongest Bragg peak is over half a perfect crystal's. Glassy ones have 0.15 to 0.4 of it, and some lie between.", "The hybrid's gaps of these glasses can miss those of real films by about 2 eV either way. Silica's is 9.9 eV against a measured 8.9 (Afanas'ev and Stesmans, 2000).", "The quick quench leaves defects in some films, such as molecules of water, or silicon with under four anions."], "against_photoemission": "This very pair wasn't compared. In the check's SiO₂ on monolayer MoS₂, the insulator's conduction edge over the channel's valence edge is 1.41 eV above one group's measured value. In the check's SiO₂ on multilayer MoS₂, the insulator's conduction edge over the channel's valence edge is 0.97 eV above one group's measured value. This design may miss by another amount.", "this_stack": {"electron_barrier_ev": 1.677, "hole_barrier_ev": 3.549, "r2scan_gap_at_one_k_point_ev": 2.125}, "mean_of_all_stacks": {"electron_barrier_ev": 1.469, "hole_barrier_ev": 3.758, "percent_with_a_gap": 100.0}, "partly_crystallised": false, "strongest_bragg_peak_of_the_cations": 0.185, "closest_pair_across_without_hydrogen": {"atoms": "S–O", "angstrom": 3.01}, "hydrogens_on_no_anion": 0, "oxygens_with_two_or_more_hydrogens": 0, "silicons_with_under_four_anions": 0, "quench_ps": 14.4, "structure_from_learned_potential": {"lattice_angstrom": [[11.0, 0.0, 0.0], [-5.5, 9.526, 0.0], [0.0, 0.0, 27.928]], "sites_fractional": [["Mo", 0.1582, 0.6632, 0.0571], ["S", 0.8261, 0.3313, 0.0016], ["S", 0.8242, 0.3298, 0.1131], ["Mo", 0.3241, 0.9963, 0.0563], ["S", 0.9913, 0.6627, 0.0017], ["S", 0.9921, 0.6638, 0.1129], ["Mo", 0.1584, 0.164, 0.0574], ["S", 0.8246, 0.8286, 0.0016], ["S", 0.8251, 0.8302, 0.1128], ["Mo", 0.3243, 0.4971, 0.0573], ["S", 0.9926, 0.1651, 0.0019], ["S", 0.9914, 0.1635, 0.1128], ["Mo", 0.492, 0.8305, 0.0569], ["S", 0.1578, 0.4968, 0.0017], ["S", 0.1587, 0.4984, 0.1131], ["Mo", 0.492, 0.3323, 0.0565], ["S", 0.1572, 0.9974, 0.0014], ["S", 0.1588, 0.997, 0.1125], ["Mo", 0.6587, 0.663, 0.0572], ["S", 0.3236, 0.3302, 0.0017], ["S", 0.3256, 0.3312, 0.1127], ["Mo", 0.8253, 0.9963, 0.0568], ["S", 0.4917, 0.6634, 0.0016], ["S", 0.492, 0.6645, 0.1128], ["Mo", 0.6594, 0.1637, 0.0567], ["S", 0.3247, 0.8291, 0.0011], ["S", 0.3254, 0.8312, 0.1123], ["Mo", 0.8252, 0.4968, 0.0575], ["S", 0.4924, 0.1646, 0.0009], ["S", 0.4906, 0.1649, 0.1108], ["Mo", 0.9914, 0.8296, 0.0571], ["S", 0.6605, 0.4978, 0.0015], ["S", 0.6582, 0.4968, 0.1129], ["Mo", 0.992, 0.3313, 0.0575], ["S", 0.6592, 0.9968, 0.0011], ["S", 0.659, 0.997, 0.1123], ["O", 0.2553, 0.6199, 0.7975], ["O", 0.6834, 0.8665, 0.6481], ["O", 0.8572, 0.4079, 0.651], ["Si", 0.126, 0.1617, 0.4324], ["O", 0.7687, 0.6734, 0.7473], ["Si", 0.6817, 0.5859, 0.7008], ["O", 0.7442, 0.7168, 0.5646], ["O", 0.0314, 0.2788, 0.2264], ["Si", 0.585, 0.7885, 0.6933], ["Si", 0.054, 0.0149, 0.5955], ["Si", 0.4134, 0.0434, 0.7659], ["O", 0.1261, 0.0193, 0.4126], ["O", 0.9303, 0.3335, 0.407], ["O", 0.9372, 0.4729, 0.4864], ["Ga", 0.1089, 0.9395, 0.3493], ["Si", 0.7691, 0.8938, 0.8643], ["O", 0.3985, 0.9997, 0.7089], ["O", 0.8417, 0.688, 0.4851], ["Ga", 0.0628, 0.2761, 0.7723], ["O", 0.1813, 0.5758, 0.3564], ["O", 0.8949, 0.5827, 0.5785], ["O", 0.709, 0.2123, 0.7271], ["O", 0.9444, 0.4411, 0.2704], ["Si", 0.624, 0.6442, 0.3645], ["Si", 0.4446, 0.4739, 0.2838], ["Si", 0.9548, 0.4833, 0.6067], ["Si", 0.8472, 0.3407, 0.4524], ["O", 0.4373, 0.0615, 0.4414], ["Si", 0.1034, 0.2199, 0.6726], ["O", 0.4911, 0.2138, 0.7667], ["O", 0.2497, 0.5533, 0.4747], ["O", 0.7168, 0.3547, 0.4298], ["O", 0.5566, 0.5989, 0.4978], ["Ga", 0.1915, 0.4523, 0.5914], ["Si", 0.5715, 0.5883, 0.8657], ["O", 0.9291, 0.1756, 0.6706], ["O", 0.1693, 0.3554, 0.8239], ["O", 0.7614, 0.4289, 0.3342], ["Si", 0.1972, 0.7201, 0.3775], ["O", 0.7667, 0.1656, 0.261], ["Si", 0.2295, 0.6877, 0.4774], ["O", 0.7907, 0.2026, 0.4856], ["Ga", 0.3451, 0.1339, 0.4143], ["Ga", 0.3851, 0.5599, 0.5151], ["O", 0.887, 0.1119, 0.7717], ["O", 0.8724, 0.986, 0.9081], ["Ga", 0.8129, 0.5946, 0.7985], ["O", 0.8419, 0.6173, 0.2628], ["O", 0.984, 0.3781, 0.571], ["O", 0.0492, 0.1654, 0.4802], ["O", 0.7786, 0.6365, 0.6523], ["O", 0.4949, 0.4844, 0.9114], ["O", 0.7203, 0.1186, 0.5919], ["O", 0.6168, 0.7546, 0.3991], ["O", 0.5506, 0.0803, 0.206], ["O", 0.294, 0.2396, 0.4537], ["Ga", 0.1055, 0.8538, 0.756], ["Ga", 0.2497, 0.7361, 0.5845], ["O", 0.8101, 0.8307, 0.2354], ["O", 0.1373, 0.6946, 0.4331], ["O", 0.1858, 0.3674, 0.6453], ["O", 0.1817, 0.7497, 0.7153], ["Si", 0.7197, 0.7158, 0.5062], ["O", 0.0084, 0.9255, 0.7294], ["O", 0.2612, 0.9682, 0.7899], ["O", 0.3007, 0.0858, 0.346], ["Ga", 0.8817, 0.3057, 0.6968], ["O", 0.3053, 0.4682, 0.2641], ["O", 0.2664, 0.5476, 0.8895], ["O", 0.3143, 0.8681, 0.6286], ["O", 0.6963, 0.985, 0.8421], ["O", 0.9932, 0.8464, 0.6038], ["Ga", 0.9503, 0.6273, 0.5097], ["Si", 0.9305, 0.2873, 0.2668], ["O", 0.8556, 0.0049, 0.3984], ["Si", 0.3319, 0.8465, 0.6851], ["O", 0.764, 0.4147, 0.7842], ["O", 0.4757, 0.5395, 0.3378], ["O", 0.1754, 0.0682, 0.5552], ["O", 0.5233, 0.1378, 0.296], ["Si", 0.744, 0.6899, 0.2671], ["O", 0.6374, 0.7522, 0.8851], ["Si", 0.6295, 0.1814, 0.2504], ["O", 0.1124, 0.779, 0.3472], ["Ga", 0.8397, 0.2054, 0.5455], ["O", 0.1175, 0.585, 0.6204], ["O", 0.1215, 0.2464, 0.3849], ["O", 0.0206, 0.4104, 0.7414], ["O", 0.74, 0.7268, 0.3232], ["O", 0.6775, 0.8829, 0.7407], ["O", 0.0081, 0.6777, 0.7878], ["O", 0.3356, 0.6313, 0.5697], ["O", 0.6159, 0.9735, 0.4278], ["O", 0.9841, 0.2614, 0.3182], ["O", 0.4219, 0.314, 0.2859], ["O", 0.855, 0.8703, 0.8228], ["Ga", 0.0803, 0.3947, 0.3709], ["O", 0.5836, 0.5741, 0.2516], ["Si", 0.2838, 0.5193, 0.8321], ["Si", 0.6461, 0.3186, 0.7466], ["O", 0.7004, 0.572, 0.8484], ["O", 0.5191, 0.9996, 0.7907], ["Si", 0.4531, 0.9267, 0.4317], ["O", 0.4482, 0.5572, 0.8264], ["O", 0.2757, 0.3848, 0.5459], ["O", 0.7445, 0.8614, 0.4807], ["O", 0.5611, 0.6297, 0.6942], ["O", 0.5121, 0.2865, 0.3716], ["O", 0.387, 0.824, 0.4785], ["O", 0.6881, 0.3488, 0.2434], ["Si", 0.44, 0.207, 0.3202], ["O", 0.3638, 0.8395, 0.3842], ["O", 0.1537, 0.2384, 0.7265], ["Si", 0.8113, 0.4648, 0.2783], ["Ga", 0.111, 0.598, 0.7613], ["Ga", 0.2038, 0.2136, 0.5193], ["O", 0.6717, 0.5504, 0.3952], ["O", 0.4333, 0.779, 0.6927], ["Si", 0.8465, 0.7005, 0.602], ["Si", 0.7141, 0.9027, 0.4274], ["O", 0.6294, 0.4201, 0.707], ["O", 0.9299, 0.0487, 0.58], ["Ga", 0.962, 0.0975, 0.3476], ["Ga", 0.6957, 0.0516, 0.7722], ["Ga", 0.7989, 0.0364, 0.6251], ["O", 0.1157, 0.0967, 0.6455], ["Si", 0.6761, 0.4101, 0.3837], ["O", 0.1502, 0.7122, 0.5251], ["O", 0.012, 0.9943, 0.3121], ["Ga", 0.8606, 0.9132, 0.7596], ["H", 0.2354, 0.3942, 0.2444], ["H", 0.9972, 0.2449, 0.1945], ["H", 0.8903, 0.9064, 0.2519], ["H", 0.4879, 0.0968, 0.1865], ["H", 0.5972, 0.9478, 0.8483], ["H", 0.4033, 0.4737, 0.9168], ["H", 0.964, 0.0582, 0.8981], ["H", 0.2976, 0.6437, 0.8974]]}, "structure_after_r2scan": {"lattice_angstrom": [[11.0, 0.0, 0.0], [-5.5, 9.526, 0.0], [0.0, 0.0, 27.928]], "sites_fractional": [["Mo", 0.1444, 0.6566, 0.0588], ["S", 0.8121, 0.324, 0.0028], ["S", 0.8101, 0.3218, 0.1149], ["Mo", 0.3101, 0.9891, 0.0578], ["S", 0.9773, 0.6559, 0.0029], ["S", 0.9779, 0.6568, 0.1149], ["Mo", 0.1451, 0.1568, 0.0588], ["S", 0.8102, 0.8214, 0.0027], ["S", 0.8109, 0.823, 0.1145], ["Mo", 0.3108, 0.4902, 0.0588], ["S", 0.9786, 0.1577, 0.0032], ["S", 0.9775, 0.1558, 0.1144], ["Mo", 0.478, 0.8234, 0.0584], ["S", 0.1439, 0.4898, 0.003], ["S", 0.1448, 0.4906, 0.1149], ["Mo", 0.4784, 0.325, 0.0581], ["S", 0.1431, 0.9896, 0.0024], ["S", 0.1447, 0.9895, 0.1143], ["Mo", 0.6445, 0.6561, 0.0588], ["S", 0.3105, 0.3236, 0.0027], ["S", 0.3119, 0.324, 0.1146], ["Mo", 0.8109, 0.9889, 0.0582], ["S", 0.4778, 0.6564, 0.0028], ["S", 0.4778, 0.6571, 0.1146], ["Mo", 0.6451, 0.1561, 0.0581], ["S", 0.3106, 0.8221, 0.0023], ["S", 0.3117, 0.8241, 0.1142], ["Mo", 0.811, 0.4896, 0.0592], ["S", 0.4781, 0.1572, 0.0021], ["S", 0.4768, 0.157, 0.1126], ["Mo", 0.9773, 0.8229, 0.0587], ["S", 0.6466, 0.4908, 0.0028], ["S", 0.6441, 0.4898, 0.1149], ["Mo", 0.978, 0.3238, 0.059], ["S", 0.645, 0.9893, 0.002], ["S", 0.6451, 0.9894, 0.114], ["O", 0.2582, 0.6226, 0.7961], ["O", 0.6875, 0.8707, 0.6474], ["O", 0.8622, 0.4127, 0.6499], ["Si", 0.1311, 0.1625, 0.432], ["O", 0.7708, 0.6756, 0.7469], ["Si", 0.6854, 0.5897, 0.7002], ["O", 0.7404, 0.7119, 0.5641], ["O", 0.0353, 0.2764, 0.2267], ["Si", 0.5877, 0.7918, 0.6926], ["Si", 0.0518, 0.0213, 0.5928], ["Si", 0.4144, 0.047, 0.7646], ["O", 0.1312, 0.0197, 0.4128], ["O", 0.9461, 0.3417, 0.4078], ["O", 0.9399, 0.4746, 0.487], ["Ga", 0.1136, 0.9398, 0.3495], ["Si", 0.7695, 0.8961, 0.8641], ["O", 0.4019, 0.0024, 0.7078], ["O", 0.8473, 0.6929, 0.4848], ["Ga", 0.0644, 0.28, 0.7717], ["O", 0.1896, 0.5783, 0.3551], ["O", 0.8997, 0.5867, 0.5777], ["O", 0.7093, 0.2148, 0.7258], ["O", 0.9473, 0.4399, 0.2696], ["Si", 0.6335, 0.6433, 0.366], ["Si", 0.4493, 0.4727, 0.2863], ["Si", 0.959, 0.4846, 0.6052], ["Si", 0.8576, 0.3407, 0.4528], ["O", 0.4409, 0.0604, 0.4418], ["Si", 0.1032, 0.2236, 0.6719], ["O", 0.4911, 0.2175, 0.7649], ["O", 0.252, 0.5522, 0.4744], ["O", 0.7249, 0.3485, 0.4288], ["O", 0.5601, 0.6019, 0.4956], ["Ga", 0.1944, 0.4554, 0.5905], ["Si", 0.5722, 0.5902, 0.8652], ["O", 0.9291, 0.1803, 0.6699], ["O", 0.1697, 0.3584, 0.8234], ["O", 0.7643, 0.4276, 0.3334], ["Si", 0.2035, 0.7214, 0.3765], ["O", 0.7696, 0.1644, 0.2606], ["Si", 0.233, 0.6873, 0.4766], ["O", 0.8063, 0.2024, 0.4851], ["Ga", 0.3516, 0.1352, 0.4144], ["Ga", 0.39, 0.5635, 0.5146], ["O", 0.8881, 0.116, 0.7711], ["O", 0.8688, 0.9832, 0.909], ["Ga", 0.8135, 0.5958, 0.7981], ["O", 0.8445, 0.6157, 0.262], ["O", 0.9908, 0.3789, 0.5705], ["O", 0.0565, 0.1703, 0.4798], ["O", 0.785, 0.6419, 0.6521], ["O", 0.4969, 0.4865, 0.9109], ["O", 0.7245, 0.1254, 0.5894], ["O", 0.6284, 0.7562, 0.4001], ["O", 0.5412, 0.0761, 0.2084], ["O", 0.3001, 0.2412, 0.4531], ["Ga", 0.1049, 0.8555, 0.7549], ["Ga", 0.2554, 0.7401, 0.5834], ["O", 0.8095, 0.8296, 0.2362], ["O", 0.1426, 0.6951, 0.432], ["O", 0.1879, 0.3713, 0.6448], ["O", 0.1835, 0.7525, 0.7144], ["Si", 0.7229, 0.7176, 0.5056], ["O", 0.0081, 0.9275, 0.7281], ["O", 0.2614, 0.9715, 0.788], ["O", 0.3057, 0.0854, 0.3464], ["Ga", 0.8832, 0.3111, 0.6967], ["O", 0.3053, 0.4628, 0.2695], ["O", 0.2678, 0.5512, 0.8884], ["O", 0.316, 0.8711, 0.6278], ["O", 0.6993, 0.99, 0.8415], ["O", 0.989, 0.8526, 0.6007], ["Ga", 0.9548, 0.6304, 0.5092], ["Si", 0.9332, 0.2858, 0.2662], ["O", 0.8645, 0.0094, 0.3992], ["Si", 0.3337, 0.8488, 0.6843], ["O", 0.7643, 0.4158, 0.7833], ["O", 0.4835, 0.5375, 0.3404], ["O", 0.175, 0.0713, 0.5536], ["O", 0.5326, 0.1384, 0.2983], ["Si", 0.7474, 0.6887, 0.2677], ["O", 0.6363, 0.7543, 0.8837], ["Si", 0.6312, 0.1791, 0.2506], ["O", 0.1176, 0.7798, 0.3467], ["Ga", 0.8574, 0.1961, 0.5446], ["O", 0.1218, 0.5885, 0.6187], ["O", 0.1293, 0.2468, 0.3839], ["O", 0.0225, 0.4143, 0.7407], ["O", 0.748, 0.7241, 0.3243], ["O", 0.6792, 0.8868, 0.7398], ["O", 0.0091, 0.68, 0.7869], ["O", 0.3407, 0.6352, 0.5688], ["O", 0.6212, 0.9739, 0.4269], ["O", 0.9867, 0.2617, 0.3181], ["O", 0.4299, 0.3142, 0.2872], ["O", 0.8558, 0.8746, 0.8222], ["Ga", 0.0906, 0.397, 0.3696], ["O", 0.5855, 0.5741, 0.2535], ["Si", 0.2858, 0.5221, 0.8313], ["Si", 0.647, 0.321, 0.7453], ["O", 0.702, 0.5746, 0.848], ["O", 0.5206, 0.0049, 0.7902], ["Si", 0.4584, 0.9269, 0.4313], ["O", 0.4493, 0.5578, 0.8256], ["O", 0.2821, 0.3892, 0.5455], ["O", 0.7503, 0.8663, 0.4816], ["O", 0.565, 0.6335, 0.6929], ["O", 0.5175, 0.2858, 0.3728], ["O", 0.3917, 0.822, 0.4774], ["O", 0.6899, 0.3464, 0.243], ["Si", 0.4467, 0.2062, 0.3212], ["O", 0.3696, 0.8415, 0.3835], ["O", 0.1529, 0.239, 0.7257], ["Si", 0.8137, 0.4629, 0.2773], ["Ga", 0.1134, 0.602, 0.7608], ["Ga", 0.2138, 0.2203, 0.518], ["O", 0.6813, 0.5491, 0.3968], ["O", 0.4356, 0.7814, 0.6912], ["Si", 0.8474, 0.7018, 0.6011], ["Si", 0.7218, 0.9061, 0.4278], ["O", 0.6323, 0.4234, 0.7056], ["O", 0.9305, 0.0622, 0.577], ["Ga", 0.9677, 0.0995, 0.3473], ["Ga", 0.6961, 0.0538, 0.772], ["Ga", 0.7956, 0.0433, 0.6257], ["O", 0.1097, 0.0985, 0.6436], ["Si", 0.6832, 0.4079, 0.384], ["O", 0.155, 0.7152, 0.524], ["O", 0.0167, 0.9948, 0.3124], ["Ga", 0.864, 0.9211, 0.7593], ["H", 0.2417, 0.3967, 0.2463], ["H", 0.0042, 0.243, 0.1944], ["H", 0.8938, 0.9056, 0.2506], ["H", 0.5064, 0.1074, 0.182], ["H", 0.603, 0.9588, 0.8503], ["H", 0.4047, 0.4737, 0.9169], ["H", 0.9583, 0.0631, 0.9012], ["H", 0.3018, 0.6475, 0.897]]}, "definitions": "The barrier for holes is the channel's valence edge less the insulator's, and that for electrons is the insulator's conduction edge less the channel's. By our own rule, the glass's valence edge passes over one filled level for every 20 anions, which in oxides usually puts it 0.2 to 0.7 eV under the highest, and with nitrogen can put it further. Its conduction edge passes over up to as many empty levels that are spread over fewer than ten atoms.", "run_times": ["r²SCAN and HSE06 on the channel in our DFT code, 2 runs (3 to 12 atoms): 8 to 30 s each on 16 vCPUs (AMD EPYC, Intel Xeon).", "melt, quench and vibrations of the glass with PET-MAD, 6 runs (112 atoms): 2,393 to 4,398 s each on 4 vCPUs (AMD EPYC).", "r²SCAN relaxation of the glass in our DFT code, 6 runs (112 atoms): 117 to 2,294 s each on 16 vCPUs (AMD EPYC, Intel Xeon).", "levels of the glass in our DFT code, once with HSE06 and twice with dielectric-dependent PBE0, 6 runs (112 atoms): 257 to 358 s each on 16 vCPUs (AMD EPYC).", "melt and quench of the film with PET-MAD, 16 runs (138 atoms): 972 to 2,376 s each on 4 vCPUs (AMD EPYC, Intel Xeon).", "relaxation of the sheet on the film with PET-MAD and D3, 16 runs (174 atoms): 334 to 1,632 s each on 4 vCPUs (AMD EPYC, Intel Xeon).", "r²SCAN+rVV10 relaxation of the stack in our DFT code, 16 runs (174 atoms): 50 to 188 s each on 16 vCPUs (AMD EPYC, Intel Xeon)."]}